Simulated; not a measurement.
{"material": "amorphous SiO₂/largely crystalline HfO₂ with an oxide layer of 50% Dy and 50% Mg", "family": "dipole layers between amorphous silica and largely crystalline hafnia", "design": {"dopant": "Mg", "codopant": "Dy", "share": 50}, "added_cations_1e14_per_cm2": {"Dy": 3.63, "Mg": 3.63}, "method": "Learned potentials made this structure. NEP89 quenched the two films, and PET-MAD relaxed them, and then, with every mass set to 25 u, melted the middle of the stack at 5000 K, held it at 3200 K for 4.5 ps, cooled it to 1400 K in 9 ps and then to 100 K, and relaxed it. r²SCAN in our DFT code at 500 eV (PAW, Γ point, dipole correction) then relaxed it for up to 12 steps, towards 0.12 eV/Å. Atoms tagged 0 stayed where the potentials put them, and those tagged 2 moved as one body. The undoped stacks' and crystalline oxides' values were calculated beforehand in our DFT code, with the same PAW files. A threshold shift is the vacuum step of a blank, which is the same stack with a layer of HfO₂, less this stack's. The learned potential is poor for open 4f shells, so it melted Y in place of Dy, and only the DFT relaxation tells the two apart. There Dy is trivalent, with its 4f electrons held in the core, so their levels are left out of the gap.", "check_against_measurements": "This method missed its check: for six elements, differences between mean shifts were 0.32 V off, where 0.25 was allowed and predicting no change gives 0.44. That supports a large change's direction, and not its size. The other quantities are unchecked. Measured with Dy alone, in other stacks: about −0.25 V from a 1 nm cap, of which an unknown share reached the interface (Van Elshocht et al., Journal of Vacuum Science and Technology B 27, 209, 2009).", "limits": "There is no silicon channel, gate metal or fixed charge, and the layer was put at the interface by hand. The potentials have no explicit long-range electrostatics. PET-MAD's energies favour large dipoles more than r²SCAN's do, so it probably exaggerates differences between layers. The slab's free faces can set its gap. The melt's height is fixed by an assumed volume for each oxide, which the added thickness mostly repeats.", "note": "This is one small glass. Its step scatters from glass to glass by 0.6 to 1.2 V, depending on the layer, so only the mean of many is a prediction. A state's shares are as our DFT code divides it among the atoms, and another division would give other shares.", "caution": "Some of these results are doubtful; see the notes after them.", "zero_of_the_shifts": "The blank only adds HfO₂ to HfO₂, which should shift nothing, yet its vacuum step lies 0.26 ± 0.05 V from that of the stack with no layer, for an unknown cause. So the zero of these shifts is unsure by about that much, and those from the blank were mostly more negative than the measured ones.", "threshold_shift_of_all_cells_V": {"mean": -0.388, "standard_error": 0.078, "cells": 128, "mean_from_the_stack_with_no_layer": -0.124}, "r2SCAN": {"vacuum_step_hafnia_less_silica_eV": -1.497, "slab_gap_eV": 4.261, "highest_filled_state_shares": {"O": 0.96, "Si": 0.02, "Hf": 0.0, "Mg": 0.01, "Dy": 0.01}, "lowest_empty_state_shares": {"O": 0.4, "Si": 0.0, "Hf": 0.59, "Mg": 0.01, "Dy": 0.0}, "threshold_shift_V": 0.202, "largest_force_left_eV_per_angstrom": 0.075, "dopants": {"Dy": {"effective_coordination_number": 5.32, "oxygen_bond_angstrom": 2.28, "share_of_its_oxygens_on_Si": 0.7, "share_of_its_oxygens_on_Hf": 0.25}, "Mg": {"effective_coordination_number": 3.76, "oxygen_bond_angstrom": 1.987, "share_of_its_oxygens_on_Si": 0.71, "share_of_its_oxygens_on_Hf": 0.41}}, "Si_O_Si_bridges": 39, "oxygens_on_one_Si": 18, "O_O_bonds": 0}, "structure_from_the_learned_potentials": {"cell_angstrom": [10.5, 10.5, 29.0], "elements": "O O Si O O O O Si O O O Si O O O Si O Si Si O O O O O O O Si O Si Si O O O Si O O Si O Si O Si O O O O Si O O Si O Si O O O O Si O O Si O O Si Si O O Si Si O Si Si O O O O Hf O O O O O O O O O Hf Hf O Hf Hf O O Hf O Hf O O O Hf O Hf Hf O O O O O O Hf Hf O O O Hf Hf O O Hf O Hf O O Hf O O O Hf O O O O Hf Hf O Hf O O O Hf O O O O Hf Hf O O Mg Dy O O O O Dy O Dy Mg Mg O Dy O O Mg", "tags": "100010011000011001001011001001101010111110011001111100111000010011110011221211122212221211122112112121212221221112121211222212211112221121112121111111111111111111", "positions_angstrom": [[6.335, 8.994, 10.152], [10.329, 9.98, 5.67], [3.38, 1.358, 6.373], [6.757, 5.049, 8.566], [1.077, 9.656, 9.971], [6.169, 8.656, 5.869], [4.841, 9.188, 8.052], [1.474, 6.134, 12.528], [4.31, 2.477, 18.553], [3.032, 5.545, 5.444], [8.821, 7.913, 5.746], [7.364, 7.682, 6.413], [7.902, 3.769, 6.598], [8.183, 7.212, 10.645], [2.947, 1.581, 10.384], [0.332, 0.782, 6.488], [10.494, 8.426, 7.778], [4.188, 2.062, 9.36], [10.331, 9.633, 8.867], [9.469, 2.91, 8.594], [6.157, 4.219, 11.284], [4.723, 3.605, 9.194], [4.939, 6.224, 10.174], [5.366, 0.924, 9.618], [10.488, 4.592, 6.889], [1.016, 7.548, 5.479], [10.19, 3.582, 9.878], [3.54, 8.05, 6.107], [9.413, 3.357, 7.033], [5.922, 4.48, 12.887], [7.262, 3.952, 13.684], [0.295, 0.471, 8.091], [0.169, 2.45, 10.847], [10.304, 8.426, 6.148], [2.57, 7.269, 12.19], [1.853, 0.997, 6.052], [2.323, 0.036, 10.669], [5.655, 6.098, 13.167], [4.426, 9.331, 14.405], [4.835, 0.424, 14.796], [8.813, 4.425, 13.768], [9.912, 2.078, 6.166], [6.963, 6.157, 6.109], [9.148, 4.69, 10.509], [0.904, 4.569, 9.356], [3.625, 4.202, 6.211], [1.872, 6.428, 7.61], [4.678, 3.833, 13.692], [7.704, 8.339, 9.53], [3.684, 9.573, 10.428], [5.642, 4.85, 9.821], [1.706, 0.191, 12.142], [3.558, 1.579, 7.98], [3.666, 2.724, 5.521], [4.746, 8.445, 15.762], [5.05, 9.822, 9.531], [3.107, 3.824, 15.937], [4.324, 0.111, 5.906], [2.386, 6.914, 6.126], [5.187, 4.408, 6.578], [7.48, 7.823, 8.012], [9.225, 6.086, 11.264], [4.714, 9.126, 6.45], [2.556, 3.998, 7.434], [9.04, 8.954, 13.346], [1.992, 0.089, 15.167], [5.904, 0.743, 16.039], [2.8, 9.428, 14.213], [6.7, 4.818, 6.955], [1.29, 4.928, 7.846], [4.367, 5.026, 17.769], [8.878, 9.482, 9.551], [6.389, 5.798, 23.491], [1.139, 8.552, 21.731], [2.795, 3.632, 17.866], [1.13, 5.825, 21.539], [7.367, 7.588, 15.566], [2.854, 4.693, 19.837], [6.319, 5.092, 16.347], [4.643, 8.554, 21.719], [4.641, 0.579, 21.534], [6.389, 0.548, 23.487], [0.445, 10.122, 14.935], [2.886, 5.8, 23.485], [9.892, 9.672, 22.028], [8.137, 1.835, 23.124], [1.44, 2.157, 18.283], [8.138, 7.084, 23.121], [1.052, 0.35, 19.231], [0.946, 9.182, 18.098], [2.577, 6.903, 16.287], [4.639, 1.837, 23.118], [4.638, 3.303, 21.728], [4.84, 0.719, 19.358], [6.056, 4.745, 19.69], [9.889, 8.237, 23.556], [5.41, 10.484, 17.445], [8.052, 0.5, 19.456], [6.387, 8.24, 23.543], [4.501, 6.115, 19.431], [4.638, 7.089, 23.112], [2.246, 1.565, 14.573], [6.386, 2.989, 23.552], [6.72, 1.928, 19.046], [1.135, 3.3, 21.728], [9.886, 5.795, 23.491], [8.145, 8.549, 21.731], [8.119, 5.928, 16.636], [9.884, 4.419, 22.021], [9.885, 2.987, 23.549], [9.271, 5.1, 15.188], [9.659, 1.569, 18.884], [9.57, 8.272, 18.406], [2.885, 4.42, 22.021], [9.836, 9.849, 19.945], [2.892, 8.239, 23.542], [3.003, 8.403, 17.434], [9.892, 0.547, 23.5], [10.044, 3.404, 18.306], [2.645, 7.203, 19.139], [2.886, 2.988, 23.548], [2.892, 9.672, 22.017], [8.144, 0.573, 21.543], [4.64, 5.824, 21.535], [10.102, 7.13, 19.836], [1.137, 1.836, 23.12], [2.893, 0.548, 23.485], [8.172, 9.728, 17.876], [0.218, 6.69, 11.47], [6.331, 9.918, 19.917], [6.129, 3.665, 17.965], [6.389, 4.42, 22.022], [8.135, 3.296, 21.728], [1.136, 7.086, 23.12], [7.647, 7.244, 18.146], [5.787, 2.324, 16.216], [8.136, 5.823, 21.539], [1.086, 5.954, 19.498], [4.917, 7.798, 18.242], [3.005, 10.296, 19.638], [1.134, 0.577, 21.539], [2.65, 10.284, 16.61], [6.395, 9.672, 22.017], [6.505, 8.612, 17.151], [5.23, 8.742, 13.143], [0.995, 4.784, 17.678], [0.766, 6.108, 15.793], [0.746, 8.807, 12.983], [7.209, 10.394, 15.62], [9.968, 6.999, 16.93], [8.255, 4.067, 17.707], [8.649, 5.837, 12.787], [1.199, 2.54, 12.678], [0.869, 6.693, 13.947], [4.356, 5.569, 15.435], [9.005, 9.987, 14.972], [4.427, 7.248, 11.729], [9.838, 3.274, 13.445], [7.279, 7.736, 13.384], [10.156, 4.386, 19.915], [1.833, 4.598, 12.49], [4.016, 2.43, 14.852]]}, "structure_after_r2SCAN": {"cell_angstrom": [10.5, 10.5, 29.0], "elements": "O O Si O O O O Si O O O Si O O O Si O Si Si O O O O O O O Si O Si Si O O O Si O O Si O Si O Si O O O O Si O O Si O Si O O O O Si O O Si O O Si Si O O Si Si O Si Si O O O O Hf O O O O O O O O O Hf Hf O Hf Hf O O Hf O Hf O O O Hf O Hf Hf O O O O O O Hf Hf O O O Hf Hf O O Hf O Hf O O Hf O O O Hf O O O O Hf Hf O Hf O O O Hf O O O O Hf Hf O O Mg Dy O O O O Dy O Dy Mg Mg O Dy O O Mg", "tags": "100010011000011001001011001001101010111110011001111100111000010011110011221211122212221211122112112121212221221112121211222212211112221121112121111111111111111111", "positions_angstrom": [[6.333, 9.004, 10.145], [10.329, 9.98, 5.67], [3.38, 1.358, 6.373], [6.757, 5.049, 8.566], [1.067, 9.656, 9.98], [6.169, 8.656, 5.869], [4.841, 9.188, 8.052], [1.511, 6.17, 12.372], [4.386, 2.52, 18.335], [3.032, 5.545, 5.444], [8.821, 7.913, 5.746], [7.364, 7.682, 6.413], [7.902, 3.769, 6.598], [8.169, 7.217, 10.623], [2.964, 1.618, 10.376], [0.332, 0.782, 6.488], [10.494, 8.426, 7.778], [4.203, 2.071, 9.348], [10.331, 9.633, 8.867], [9.469, 2.91, 8.594], [6.24, 4.239, 11.212], [4.723, 3.605, 9.194], [4.933, 6.224, 10.126], [5.388, 0.939, 9.595], [10.488, 4.592, 6.889], [1.016, 7.548, 5.479], [10.198, 3.576, 9.867], [3.54, 8.05, 6.107], [9.413, 3.357, 7.033], [6.016, 4.504, 12.805], [7.354, 3.959, 13.588], [0.295, 0.471, 8.091], [0.19, 2.42, 10.8], [10.304, 8.426, 6.148], [2.596, 7.32, 12.061], [1.853, 0.997, 6.052], [2.326, 0.071, 10.636], [5.737, 6.118, 13.088], [4.464, 9.365, 14.232], [4.88, 0.456, 14.588], [8.898, 4.45, 13.685], [9.912, 2.078, 6.166], [6.963, 6.157, 6.109], [9.157, 4.684, 10.497], [0.908, 4.568, 9.351], [3.625, 4.202, 6.211], [1.872, 6.428, 7.61], [4.748, 3.86, 13.558], [7.698, 8.353, 9.517], [3.679, 9.615, 10.388], [5.645, 4.855, 9.792], [1.723, 0.243, 12.103], [3.558, 1.579, 7.98], [3.666, 2.724, 5.521], [4.806, 8.483, 15.576], [5.056, 9.841, 9.518], [3.167, 3.886, 15.743], [4.324, 0.111, 5.906], [2.386, 6.914, 6.126], [5.187, 4.408, 6.578], [7.48, 7.823, 8.012], [9.248, 6.102, 11.207], [4.714, 9.126, 6.45], [2.556, 3.998, 7.434], [9.107, 8.995, 13.188], [2.046, 0.139, 15.02], [5.964, 0.781, 15.812], [2.836, 9.454, 14.083], [6.7, 4.818, 6.955], [1.29, 4.928, 7.846], [4.444, 5.082, 17.55], [8.87, 9.494, 9.533], [6.472, 5.857, 23.247], [1.222, 8.611, 21.486], [2.875, 3.682, 17.668], [1.214, 5.883, 21.295], [7.429, 7.609, 15.381], [2.925, 4.742, 19.604], [6.395, 5.139, 16.154], [4.726, 8.613, 21.474], [4.725, 0.638, 21.289], [6.472, 0.607, 23.242], [0.499, 10.182, 14.791], [2.97, 5.858, 23.241], [9.975, 9.731, 21.784], [8.22, 1.894, 22.879], [1.528, 2.214, 18.076], [8.221, 7.143, 22.876], [1.136, 0.393, 18.969], [1.025, 9.192, 17.887], [2.646, 6.948, 16.115], [4.722, 1.896, 22.873], [4.721, 3.362, 21.484], [4.92, 0.762, 19.122], [6.129, 4.792, 19.471], [9.972, 8.296, 23.311], [5.477, 10.525, 17.218], [8.138, 0.562, 19.209], [6.47, 8.298, 23.298], [4.573, 6.168, 19.202], [4.722, 7.148, 22.868], [2.313, 1.617, 14.448], [6.47, 3.048, 23.308], [6.788, 1.97, 18.821], [1.218, 3.359, 21.483], [9.969, 5.854, 23.247], [8.228, 8.608, 21.486], [8.179, 5.976, 16.481], [9.967, 4.478, 21.776], [9.969, 3.046, 23.304], [9.37, 5.09, 15.11], [9.735, 1.595, 18.55], [9.628, 8.319, 18.209], [2.968, 4.479, 21.776], [9.917, 9.914, 19.704], [2.975, 8.297, 23.298], [3.06, 8.449, 17.253], [9.975, 0.605, 23.255], [10.127, 3.451, 18.046], [2.717, 7.251, 18.946], [2.969, 3.047, 23.303], [2.975, 9.73, 21.772], [8.228, 0.632, 21.298], [4.723, 5.883, 21.291], [10.177, 7.18, 19.632], [1.22, 1.894, 22.875], [2.976, 0.606, 23.24], [8.248, 9.785, 17.626], [0.239, 6.719, 11.332], [6.424, 9.967, 19.673], [6.204, 3.712, 17.759], [6.472, 4.479, 21.778], [8.218, 3.354, 21.484], [1.219, 7.145, 22.875], [7.704, 7.303, 17.973], [5.851, 2.359, 16.005], [8.219, 5.882, 21.294], [1.148, 6.007, 19.259], [4.985, 7.861, 18.055], [3.082, 10.331, 19.414], [1.217, 0.636, 21.294], [2.705, 10.364, 16.468], [6.478, 9.731, 21.773], [6.572, 8.656, 16.952], [5.255, 8.761, 12.971], [1.076, 4.839, 17.449], [0.839, 6.117, 15.639], [0.789, 8.834, 12.861], [7.256, 10.43, 15.376], [10.038, 7.049, 16.752], [8.311, 4.117, 17.544], [8.717, 5.88, 12.745], [1.302, 2.587, 12.575], [0.902, 6.699, 13.796], [4.425, 5.626, 15.257], [9.066, 10.071, 14.783], [4.455, 7.269, 11.655], [9.946, 3.325, 13.347], [7.326, 7.801, 13.212], [10.247, 4.405, 19.671], [1.906, 4.645, 12.304], [4.083, 2.471, 14.706]]}, "notes_on_the_results": {"known_limit": "Where our DFT code holds a lanthanide's 4f shell in the core, it uses pslibrary's PAW files with an added f projector. That projector was set by agreement with VASP, so a repeat in VASP isn't wholly independent. "}, "run_times": ["melt and quench of 2 cells with the learned potential PET-MAD, 64 runs (162 atoms): 2,444 to 7,464 s each on 4 vCPUs (AMD EPYC, Intel Xeon).", "r²SCAN relaxation in our DFT code, 128 runs (162 atoms): 111 to 1,557 s each on 16 vCPUs (AMD EPYC, Intel Xeon).", "HSE06 single point in our DFT code, 4 runs (162 atoms): 434 to 1,188 s each on 16 vCPUs (AMD EPYC, Intel Xeon)."]}